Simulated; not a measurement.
{"formula": "Na2PdH2", "space_group": "I4/mmm", "property": "plasma frequency and Fermi velocity", "method": {"name": "r²SCAN", "program": "The DFT code and BoltzTraP2 26.3.1", "known_error": "In our tests on 28 metals, its plasma frequencies missed the measured ones by 13% in the median and were mostly too high, most of all in the magnets Fe and FeSn, at 1.7 and 2.6 times the measured."}, "notes": ["BoltzTraP2 interpolated the bands from 625 irreducible k-points. The sums over the Fermi surface are at 300 K, without spin–orbit coupling. The plasma frequency is Drude's, unscreened. All electrons are taken to have one mean free path λ, which isn't calculated. Correlations that make electrons heavier are left out."], "structure": {"cell": {"a": 3.541, "c": 11.252}, "sites": [["Na", "4e", 0, 0, 0.3602], ["Pd", "2a", 0, 0, 0], ["H", "4e", 0, 0, 0.1498]], "relaxed_in": "r²SCAN", "starting_structure": "a calculated one from the Materials Project"}, "values": {"plasma_frequency_eV": 1.69, "rms_fermi_velocity_1e5_m_per_s": 4.69, "resistivity_times_mean_free_path_1e-16_ohm_m2": 85.1, "lowest_plasma_frequency_eV": 0.55, "highest_plasma_frequency_eV": 2.04, "resistivity_times_mean_free_path_along_best_axis_1e-16_ohm_m2": 59.4, "resistivity_times_mean_free_path_along_worst_axis_1e-16_ohm_m2": 637}, "ground_state": {"method": "r²SCAN", "program": "dft", "energy_above_hull_meV_per_atom": 0, "magnetic_order": "none"}, "notes_on_the_results": {"notes": ["The plasma frequency is 2.04 eV in the ab plane and 0.55 along c, with a root mean square of 1.69.", "The resistivity times λ is 59.4 × 10⁻¹⁶ Ω m² in the ab plane and 637 along c, with a harmonic mean of 85.1."]}, "run_times": {"this_property": ["r²SCAN single point with band energies, 4 runs (5 atoms, 800 k-points): from 7 s (bands at 100 k-points) to 9 s (bands at 264 k-points) on 4 vCPUs (AMD EPYC), summing to 31 s.", "r²SCAN single point with band energies (5 atoms, 800 k-points, bands at 625 k-points): 7 s on 16 vCPUs (AMD EPYC).", "BoltzTraP2, band interpolation and Boltzmann transport, 3 runs (5 atoms, 2 bands): from 4 s (100 irreducible k-points) to 6 s (625 irreducible k-points) on 4 vCPUs (AMD EPYC), summing to 14 s.", "Together these used 4.9 vCPU-minutes."]}}